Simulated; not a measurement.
{"series": "A free film of polar orthorhombic (Pca2₁) HfO2 with (010) faces, 4 layers of cations thick, at its crystal's own lattice, with both faces ended alike", "what_changes": "the ending", "about": "These values are gathered from the members' own records, and the series may have further members that aren't given here. A pair of members is compared in the methods that have both. The methods disagree on it if two put it in opposite orders, each by more than any stated margin, and it's otherwise too close to tell if one is within that margin. Signs are counted likewise. A percentage is null where the mean size is within the margin. Agreement between methods doesn't show that they're right.", "quantities": [{"quantity": "the film's gap, in eV", "methods_and_checks": [{"for": ["bare"], "about": "Single points, in VASP unless another code is named, on r²SCAN+rVV10 structures that the learned potential PET-MAD searched, at 0 K with static nuclei. One-shot HSE06 is HSE06's energy and levels on r²SCAN+rVV10's orbitals, without self-consistency. The crystals' ionisation energies in HSE06, one-shot or self-consistent, against 9 from photoemission on oxides and GaN: 7% off on average (our mark is 10%), and 3 are too large in size; the changes between them are 71% off (mark 50%), and 24 of 27 go the right way. This missed our marks. A search with twice the effort, from another seed, found a lower form, by over 0.02 J/m², in 0 of 40 bare films that keep their phase. The largest gain was 0.00 J/m², or 0% of their mean surface energy. The records give the forms so found, but a film with no such start may have missed as much. One-shot gaps are wider than self-consistent ones by 10% in TiO2, 32% in CeO2, and within 5% of them in our other compounds that had both."}, {"for": ["2 × (H2O taken up) on each face"], "about": "Single points, in VASP unless another code is named, on r²SCAN+rVV10 structures that the learned potential PET-MAD searched, at 0 K with static nuclei. One-shot HSE06 is HSE06's energy and levels on r²SCAN+rVV10's orbitals, without self-consistency. The crystals' ionisation energies in HSE06, one-shot or self-consistent, against 9 from photoemission on oxides and GaN: 7% off on average (our mark is 10%), and 3 are too large in size; the changes between them are 71% off (mark 50%), and 24 of 27 go the right way. This missed our marks. A search with twice the effort, from another seed, found a lower form, by over 0.02 J/m², in 3 of 34 films with an ending or moved ions that keep their phase. The largest gain was 0.09 J/m², or 8% of their mean surface energy. The records give the forms so found, but a film with no such start may have missed as much. With hydrogen on the faces, the levels depend on which of several nearly tied arrangements is lowest. In 33 of our first 94 watered films with several forms, those within 0.1 eV of each other differed by over 0.5 eV in the vacuum's step, and by up to 1.9 eV, or 30% of an ionisation energy. One-shot gaps are wider than self-consistent ones by 10% in TiO2, 32% in CeO2, and within 5% of them in our other compounds that had both."}, {"for": ["2 × (O replaced by 2 F) on each face"], "about": "Single points, in VASP unless another code is named, on r²SCAN+rVV10 structures that the learned potential PET-MAD searched, at 0 K with static nuclei. One-shot HSE06 is HSE06's energy and levels on r²SCAN+rVV10's orbitals, without self-consistency. The crystals' ionisation energies in HSE06, one-shot or self-consistent, against 9 from photoemission on oxides and GaN: 7% off on average (our mark is 10%), and 3 are too large in size; the changes between them are 71% off (mark 50%), and 24 of 27 go the right way. This missed our marks. A search with twice the effort, from another seed, found a lower form, by over 0.02 J/m², in 3 of 34 films with an ending or moved ions that keep their phase. The largest gain was 0.09 J/m², or 8% of their mean surface energy. The records give the forms so found, but a film with no such start may have missed as much. One-shot gaps are wider than self-consistent ones by 10% in TiO2, 32% in CeO2, and within 5% of them in our other compounds that had both."}], "members": [{"member": "bare", "note": "A film that we count as having left this phase is 0.41 J/m² lower in r²SCAN+rVV10. Any faces with which it leaves its phase are passed over, so its faces needn't be those that it has at other thicknesses.", "r²SCAN+rVV10": 4.31, "one-shot HSE06": 5.49, "HSE06": 5.39}, {"member": "2 × (H2O taken up) on each face", "note": "The bare film that its change counts from is only metastable, 0.41 J/m² over one that has left the phase, in r²SCAN+rVV10.", "r²SCAN+rVV10": 5.06, "one-shot HSE06": 6.41, "HSE06": 6.27}, {"member": "2 × (O replaced by 2 F) on each face", "note": "It lies on another cut of the crystal than the one that breaks the fewest bonds, on which it ended higher or left its phase. Like films may lie on either cut, and a difference between them can be mainly due to that. The bare film that its change counts from lies on another cut of the crystal, so that change includes rearranging the film from one cut to the other. The bare film that its change counts from is only metastable, 0.41 J/m² over one that has left the phase, in r²SCAN+rVV10.", "r²SCAN+rVV10": 5.15, "one-shot HSE06": 6.45, "HSE06": 6.36}], "agreement": {"margin": 0.05, "all methods": {"on_each_member's_sign": {"agree": 3, "disagree": 0}, "on_each_pair's_order": {"agree": 2, "disagree": 0, "too_close_to_tell": 1}}, "one-shot HSE06 against r²SCAN+rVV10": {"on_each_member's_sign": {"agree": 3, "disagree": 0}, "on_each_pair's_order": {"agree": 2, "disagree": 0, "too_close_to_tell": 1}, "mean_difference": 1.28, "mean_absolute_difference_as_percent_of_the_mean_size": 26.4, "mean_absolute_difference_in_changes_between_members_as_percent_of_their_mean_size": 20.2}, "HSE06 against r²SCAN+rVV10": {"on_each_member's_sign": {"agree": 3, "disagree": 0}, "on_each_pair's_order": {"agree": 3, "disagree": 0}, "mean_difference": 1.17, "mean_absolute_difference_as_percent_of_the_mean_size": 24.1, "mean_absolute_difference_in_changes_between_members_as_percent_of_their_mean_size": 15.5}}}, {"quantity": "the crystal's ionisation energy through the film's faces, as their mean, in eV", "methods_and_checks": [{"for": ["bare"], "about": "Single points, in VASP unless another code is named, on r²SCAN+rVV10 structures that the learned potential PET-MAD searched, at 0 K with static nuclei. One-shot HSE06 is HSE06's energy and levels on r²SCAN+rVV10's orbitals, without self-consistency. The crystals' ionisation energies in HSE06, one-shot or self-consistent, against 9 from photoemission on oxides and GaN: 7% off on average (our mark is 10%), and 3 are too large in size; the changes between them are 71% off (mark 50%), and 24 of 27 go the right way. This missed our marks. A search with twice the effort, from another seed, found a lower form, by over 0.02 J/m², in 0 of 40 bare films that keep their phase. The largest gain was 0.00 J/m², or 0% of their mean surface energy. The records give the forms so found, but a film with no such start may have missed as much. One-shot gaps are wider than self-consistent ones by 10% in TiO2, 32% in CeO2, and within 5% of them in our other compounds that had both."}, {"for": ["2 × (H2O taken up) on each face"], "about": "Single points, in VASP unless another code is named, on r²SCAN+rVV10 structures that the learned potential PET-MAD searched, at 0 K with static nuclei. One-shot HSE06 is HSE06's energy and levels on r²SCAN+rVV10's orbitals, without self-consistency. The crystals' ionisation energies in HSE06, one-shot or self-consistent, against 9 from photoemission on oxides and GaN: 7% off on average (our mark is 10%), and 3 are too large in size; the changes between them are 71% off (mark 50%), and 24 of 27 go the right way. This missed our marks. A search with twice the effort, from another seed, found a lower form, by over 0.02 J/m², in 3 of 34 films with an ending or moved ions that keep their phase. The largest gain was 0.09 J/m², or 8% of their mean surface energy. The records give the forms so found, but a film with no such start may have missed as much. With hydrogen on the faces, the levels depend on which of several nearly tied arrangements is lowest. In 33 of our first 94 watered films with several forms, those within 0.1 eV of each other differed by over 0.5 eV in the vacuum's step, and by up to 1.9 eV, or 30% of an ionisation energy. One-shot gaps are wider than self-consistent ones by 10% in TiO2, 32% in CeO2, and within 5% of them in our other compounds that had both."}, {"for": ["2 × (O replaced by 2 F) on each face"], "about": "Single points, in VASP unless another code is named, on r²SCAN+rVV10 structures that the learned potential PET-MAD searched, at 0 K with static nuclei. One-shot HSE06 is HSE06's energy and levels on r²SCAN+rVV10's orbitals, without self-consistency. The crystals' ionisation energies in HSE06, one-shot or self-consistent, against 9 from photoemission on oxides and GaN: 7% off on average (our mark is 10%), and 3 are too large in size; the changes between them are 71% off (mark 50%), and 24 of 27 go the right way. This missed our marks. A search with twice the effort, from another seed, found a lower form, by over 0.02 J/m², in 3 of 34 films with an ending or moved ions that keep their phase. The largest gain was 0.09 J/m², or 8% of their mean surface energy. The records give the forms so found, but a film with no such start may have missed as much. One-shot gaps are wider than self-consistent ones by 10% in TiO2, 32% in CeO2, and within 5% of them in our other compounds that had both."}], "members": [{"member": "bare", "note": "A film that we count as having left this phase is 0.41 J/m² lower in r²SCAN+rVV10. Any faces with which it leaves its phase are passed over, so its faces needn't be those that it has at other thicknesses.", "r²SCAN+rVV10": 7.85, "one-shot HSE06": 8.6, "HSE06": 8.6}, {"member": "2 × (H2O taken up) on each face", "note": "The bare film that its change counts from is only metastable, 0.41 J/m² over one that has left the phase, in r²SCAN+rVV10.", "r²SCAN+rVV10": 7.26, "one-shot HSE06": 8.01, "HSE06": 8.05}, {"member": "2 × (O replaced by 2 F) on each face", "note": "It lies on another cut of the crystal than the one that breaks the fewest bonds, on which it ended higher or left its phase. Like films may lie on either cut, and a difference between them can be mainly due to that. The bare film that its change counts from lies on another cut of the crystal, so that change includes rearranging the film from one cut to the other. The bare film that its change counts from is only metastable, 0.41 J/m² over one that has left the phase, in r²SCAN+rVV10.", "r²SCAN+rVV10": 8.12, "one-shot HSE06": 8.88, "HSE06": 8.94}], "agreement": {"margin": 0.05, "all methods": {"on_each_member's_sign": {"agree": 3, "disagree": 0}, "on_each_pair's_order": {"agree": 3, "disagree": 0}}, "one-shot HSE06 against r²SCAN+rVV10": {"on_each_member's_sign": {"agree": 3, "disagree": 0}, "on_each_pair's_order": {"agree": 3, "disagree": 0}, "mean_difference": 0.753, "mean_absolute_difference_as_percent_of_the_mean_size": 9.7, "mean_absolute_difference_in_changes_between_members_as_percent_of_their_mean_size": 1.2}, "HSE06 against r²SCAN+rVV10": {"on_each_member's_sign": {"agree": 3, "disagree": 0}, "on_each_pair's_order": {"agree": 3, "disagree": 0}, "mean_difference": 0.787, "mean_absolute_difference_as_percent_of_the_mean_size": 10.2, "mean_absolute_difference_in_changes_between_members_as_percent_of_their_mean_size": 8.1}}}, {"quantity": "the mean surface stress, in N/m", "methods_and_checks": [{"for": ["bare"], "about": "Single points, in VASP unless another code is named, on r²SCAN+rVV10 structures that the learned potential PET-MAD searched, at 0 K with static nuclei. One-shot HSE06 is HSE06's energy and levels on r²SCAN+rVV10's orbitals, without self-consistency. It hasn't been checked against measurements. A search with twice the effort, from another seed, found a lower form, by over 0.02 J/m², in 0 of 40 bare films that keep their phase. The largest gain was 0.00 J/m², or 0% of their mean surface energy. The records give the forms so found, but a film with no such start may have missed as much."}, {"for": ["2 × (H2O taken up) on each face", "2 × (O replaced by 2 F) on each face"], "about": "Single points, in VASP unless another code is named, on r²SCAN+rVV10 structures that the learned potential PET-MAD searched, at 0 K with static nuclei. One-shot HSE06 is HSE06's energy and levels on r²SCAN+rVV10's orbitals, without self-consistency. It hasn't been checked against measurements. A search with twice the effort, from another seed, found a lower form, by over 0.02 J/m², in 3 of 34 films with an ending or moved ions that keep their phase. The largest gain was 0.09 J/m², or 8% of their mean surface energy. The records give the forms so found, but a film with no such start may have missed as much."}], "members": [{"member": "bare", "note": "A film that we count as having left this phase is 0.41 J/m² lower in r²SCAN+rVV10. Any faces with which it leaves its phase are passed over, so its faces needn't be those that it has at other thicknesses.", "r²SCAN+rVV10": -0.68}, {"member": "2 × (H2O taken up) on each face", "note": "The bare film that its change counts from is only metastable, 0.41 J/m² over one that has left the phase, in r²SCAN+rVV10.", "r²SCAN+rVV10": -1.59}, {"member": "2 × (O replaced by 2 F) on each face", "note": "It lies on another cut of the crystal than the one that breaks the fewest bonds, on which it ended higher or left its phase. Like films may lie on either cut, and a difference between them can be mainly due to that. The bare film that its change counts from lies on another cut of the crystal, so that change includes rearranging the film from one cut to the other. The bare film that its change counts from is only metastable, 0.41 J/m² over one that has left the phase, in r²SCAN+rVV10.", "r²SCAN+rVV10": 0.66}]}, {"quantity": "the polar shift in the film's middle, as a percentage of the crystal's", "methods_and_checks": [{"for": ["bare"], "about": "Single points, in VASP unless another code is named, on r²SCAN+rVV10 structures that the learned potential PET-MAD searched, at 0 K with static nuclei. One-shot HSE06 is HSE06's energy and levels on r²SCAN+rVV10's orbitals, without self-consistency. It hasn't been checked against measurements. A search with twice the effort, from another seed, found a lower form, by over 0.02 J/m², in 0 of 40 bare films that keep their phase. The largest gain was 0.00 J/m², or 0% of their mean surface energy. The records give the forms so found, but a film with no such start may have missed as much."}, {"for": ["2 × (H2O taken up) on each face"], "about": "Single points, in VASP unless another code is named, on r²SCAN+rVV10 structures that the learned potential PET-MAD searched, at 0 K with static nuclei. One-shot HSE06 is HSE06's energy and levels on r²SCAN+rVV10's orbitals, without self-consistency. It hasn't been checked against measurements. A search with twice the effort, from another seed, found a lower form, by over 0.02 J/m², in 3 of 34 films with an ending or moved ions that keep their phase. The largest gain was 0.09 J/m², or 8% of their mean surface energy. The records give the forms so found, but a film with no such start may have missed as much. With hydrogen on the faces, the levels depend on which of several nearly tied arrangements is lowest. In 33 of our first 94 watered films with several forms, those within 0.1 eV of each other differed by over 0.5 eV in the vacuum's step, and by up to 1.9 eV, or 30% of an ionisation energy."}, {"for": ["2 × (O replaced by 2 F) on each face"], "about": "Single points, in VASP unless another code is named, on r²SCAN+rVV10 structures that the learned potential PET-MAD searched, at 0 K with static nuclei. One-shot HSE06 is HSE06's energy and levels on r²SCAN+rVV10's orbitals, without self-consistency. It hasn't been checked against measurements. A search with twice the effort, from another seed, found a lower form, by over 0.02 J/m², in 3 of 34 films with an ending or moved ions that keep their phase. The largest gain was 0.09 J/m², or 8% of their mean surface energy. The records give the forms so found, but a film with no such start may have missed as much."}], "members": [{"member": "bare", "note": "A film that we count as having left this phase is 0.41 J/m² lower in r²SCAN+rVV10. Any faces with which it leaves its phase are passed over, so its faces needn't be those that it has at other thicknesses.", "r²SCAN+rVV10": 108.0}, {"member": "2 × (H2O taken up) on each face", "note": "The bare film that its change counts from is only metastable, 0.41 J/m² over one that has left the phase, in r²SCAN+rVV10.", "r²SCAN+rVV10": 104.0}, {"member": "2 × (O replaced by 2 F) on each face", "note": "It lies on another cut of the crystal than the one that breaks the fewest bonds, on which it ended higher or left its phase. Like films may lie on either cut, and a difference between them can be mainly due to that. The bare film that its change counts from lies on another cut of the crystal, so that change includes rearranging the film from one cut to the other. The bare film that its change counts from is only metastable, 0.41 J/m² over one that has left the phase, in r²SCAN+rVV10.", "r²SCAN+rVV10": 95.0}]}]}